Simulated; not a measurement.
{"formula": "La6Sb2Se3S", "space_group": "C2/m", "property": "optical response and colour of a metal", "method": {"name": "r²SCAN+rVV10", "program": "dft", "known_error": "In our tests on 21 metals, its reflectance near 633 nm missed the measured one by 4 percentage points in the median, but by 19 to 28 in copper, TiN and AuAl₂, and in an earlier test by 38 in VN."}, "notes": ["The spectrum is that of independent particles, without local fields or spin–orbit coupling. The free electrons' damping isn't calculated, but taken as 0.1 eV. The transitions between bands are smeared by 0.1 eV, and their lifetimes, which would smooth peaks and dips, are left out.", "A reflectance is a flat surface's at normal incidence, and the colour is that of its mirror reflection in daylight. They and ε are means over polarisations. The film is free-standing and has that mean ε, and the sunlight is AM1.5G. The sphere is far smaller than the wavelength, and a value for a range is a mean over photon energy.", "r²SCAN+rVV10 misplaces the f levels of La, so the transitions from or to them are unreliable.", "The lowest plasmon is taken as the first energy at which ε₁ rises through zero with an ε₂ under 2, or under 5 if that zero is sharp. The strongest peak of energy loss can lie far higher."], "values": {"unscreened_plasma_energy_of_free_electrons_eV": 2.97, "least_unscreened_plasma_energy_over_polarisations_eV": 2.75, "polarisation_of_plasmon_and_onset": "in the direction in which the crystal conducts best", "lowest_plasmon_eV": 1.51, "interband_onset_eV": null, "width_of_clear_window_above_plasmon_eV": 0.0, "reflectance_percent": {"450 nm": 26, "550 nm": 26, "633 nm": 20, "650 nm": 19}, "permittivity_at_633_nm": {"ε1": 4.9, "ε2": 3.5}, "interband_ε2": {"0.5 eV": 36, "0.75 eV": 9.2, "1 eV": 3.7, "1.25 eV": 2.1, "1.5 eV": 1.7, "2 eV": 3.6, "3 eV": 5.5, "5 eV": 7.2}, "colour_CIELAB": {"L*": 57, "a*": -7, "b*": -2, "C*": 7}, "sunlight_absorbed_by_an_opaque_piece_percent": 58, "daylight_through_a_10_nm_film_percent": 58, "width_of_hyperbolic_range_eV": 0.0, "absorption_of_a_small_sphere_in_water_um2_per_um3": {"400 to 700 nm": 14, "700 to 1350 nm": 21}, "mean_interband_ε2_from_800_to_2500_nm": 7.2}, "structure": {"cell": {"a": 19.105, "b": 4.391, "c": 8.777, "beta": 103.26}, "sites": [["La", "4i", 0.1602, 0, 0.5718], ["La", "4i", 0.1633, 0, 0.0908], ["La", "4i", 0.4962, 0, 0.7359], ["Sb", "4i", 0.3345, 0, 0.1676], ["Se", "2a", 0, 0, 0], ["Se", "4i", 0.3297, 0, 0.6636], ["S", "2c", 0, 0, 0.5]], "relaxed_in": "r²SCAN+rVV10", "starting_structure": "a calculated one from the Alexandria database"}, "ground_state": {"method": "r²SCAN+rVV10", "program": "dft", "energy_above_hull_meV_per_atom": 26, "magnetic_order": "none"}, "notes_on_the_results": {"notes": ["The free electrons' plasma energy is 2.97 eV (3.1 along b, 3.0 at 38° from c and 2.7 at 51° from a). The plasmon is given for light polarised in the direction in which the crystal conducts best. With the transitions between bands, the lowest plasmon lies at 1.51 eV, where that polarisation's ε₁ rises through zero and ε₂, with the free electrons' part, is 2.0. With such a loss a zero counts only if its width is under a fifth of its energy, and this one's width is 0.24 eV, which depends on the assumed damping.", "Up to 8 eV, the mean ε₂ of the transitions between bands has a local peak of 8.6 at 5.7 eV. For light polarised in the direction in which the crystal conducts best, the ε₂ of the transitions between bands is already over 1 at 0.3 eV, the lowest energy that is looked at, so no onset is given. It is over 1 at the plasmon, so no clear window, in which it would stay under 1, opens there.", "Between 0.5 and 5 eV, a small sphere of it in water absorbs with its most prominent peak at 1.35 eV, where its cross-section for each volume is 68 μm² per μm³ and ε is −3.2 + 1.9i. The sphere's plasmon needs ε₁ near −3.5 and a small ε₂.", "From 6.18 eV to 6.49 eV, ε₁ is negative for one polarisation and positive for another, and that is the widest of several such stretches. But to count as hyperbolic it has to be larger in size than ε₂ in both, and no such range is 0.05 eV wide. Within that stretch it comes nearest at 6.28 eV, where ε is −0.38 + 7.4i along b and 0.71 + 6.6i nearly perpendicular to the bc plane."]}, "run_times": {"this_property": ["r²SCAN+rVV10 single point with independent-particle optics (12 atoms, 200 k-points, 100-point k-mesh for the optics, 245 bands, k·p interpolation between the k-points): 96 s on 16 vCPUs (AMD EPYC)."]}}